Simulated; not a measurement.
{"step": "Ru(acac)2* + O* → Ru(acac)* + CH3C(O)2CHC(CH3)O*", "abbreviations": {"acac": "acetylacetonate, C5H7O2"}, "face": "Ru(0001)", "about": "Part of a network of reactions for the thermal atomic layer deposition of Ru on itself. The slab was cut from the crystal at rev-vdW-DF2's lattice (a = 2.711, c = 4.276 Å), and is 6.4 Å thick, with its lowest 50% of atoms held. In rev-vdW-DF2's tests of this slab with Cl, CO and an adatom, a finer k-mesh than the energies' moved an energy of adsorption by up to 0.01 eV (0.5%), a wider cell (where the site was the same) by 0.01 eV (0.6%), and more held layers by 0.07 eV (3.3%), where the percentages are of those energies' mean size.", "method": "Plane-wave PAW DFT in our DFT code. rev-vdW-DF2 made the structures and vibrations, from starts that learned potentials proposed, and r²SCAN+rVV10, optB88-vdW and RPBE are single points on those structures. optB88-vdW is close kin to rev-vdW-DF2, so their agreement shows little, and RPBE has no dispersion, so it binds large fragments too weakly. A star marks what is adsorbed. Each fragment is alone in its cell on a clean face, where a film that grows is crowded and rough. Energies are electronic, with no zero-point energy unless they say so. The slab is Ru100, with its lowest 50 atoms held, in a cell of 1.59 nm² by 25 Å, with a dipole correction. Its k-mesh is 2×2 shifted for structures and 3×3 shifted for energies, which are extrapolated from a Gaussian smearing of 0.2 eV. Each energy had a search for lower electronic states. rev-vdW-DF2's also tested for a magnet, and the other methods have spin only where it found one. Wavenumbers are with the slab held still, so by the reduced mass the stretch of a bond to one of its atoms is too low, by up to about half where that atom is much the lighter. Reactants and products are each at their lowest found, and apart, from runs that aren't among those timed here. Atoms count as bonded within 1.22 times the sum of their covalent radii plus 0.1 Å, and hollows of different stacking aren't told apart.", "search": "The learned potential PET-MAD began 32 scans, and refined the lowest. Another learned potential climbed from 32 copies of the lowest tops. DFT tried 2 of the lowest paths, and a lower one may exist. Moves between sites and conformers are taken to be faster than the step. One calculator jumped between all these structures, which is the likely cause of any warning on its trajectory's energy.", "known_errors": ["Against 15 barriers of small molecules on Ru, Rh, Ir and NiAl, derived from measurements (three are those of functionals that match molecular beams, one of them RPBE), the mean absolute error was 0.41 eV (46% of the mean size) in rev-vdW-DF2, 0.50 (55%) in r²SCAN+rVV10, 0.35 (39%) in optB88-vdW and 0.16 (18%) in RPBE. On average rev-vdW-DF2 put the 7 from the gas 0.56 eV (77%) too low, the 5 splittings on the surface 0.29 eV (31%) too low and the 3 recombinations 0.28 eV (22%) too high. In rev-vdW-DF2, 29 differences between them of over 0.2 eV (0.87 on average) were 58% off, and 86% had the right sign. So rev-vdW-DF2 missed our pass mark (0.2 eV and 25%, with differences under 50% off and 85% right in sign). RPBE met it. Trends between faces are barely tested. No measured case had a halogen, a precursor or a large ligand, or was on Mo or a silicide.", "In all 26 whole reactions that were checked against tabulated enthalpies (of metal halides, carbonyls and RuO₄), all four methods put the way from the gaseous precursor to the film too far uphill, by a mean 1.6 to 1.9 eV a molecule (47% to 57% of the mean size). Their spread doesn't show this error, and how it's shared among the steps is unknown.", "A random 162 steps were searched again on PET-MAD alone, about three times as hard and from another seed. In rev-vdW-DF2 its top was over 0.1 eV lower (about 14% of a typical barrier) in 24, and that much higher in 11. Only 10 of the lower ones were converged saddles that lead to the products, and those were at most 0.5 eV lower.", "As a test of the program alone, VASP made r²SCAN+rVV10 single points on the same structures for 1099 steps of smaller fragments without spin. Its barriers differed from our DFT code's by a mean 0.004 eV (0.6% of their mean size), and by at most 0.03."], "outcome": "On the lowest proposed path DFT couldn't converge this step's saddle, so the barrier is only an estimate, which may be too high or too low. The top is no stationary point: DFT relaxed it with its reacting coordinates held where PET-MAD's path was highest, and with springs on any other bond within the adsorbate that was about to part. ", "reaction_energy_eV": {"rev-vdW-DF2": 1.38, "r²SCAN+rVV10": 1.56, "optB88-vdW": 1.25, "RPBE": -0.04, "range": "1.60 eV, 151% of their mean size (0.31 eV without RPBE)", "signs": "differ, but only by RPBE's"}, "in_rev-vdW-DF2": {"apart": {"Ru(acac)2*": "Ru to 3 Ru; C to 1 Ru (×6); O to 1 Ru (×4)", "O*": "O to 3 Ru", "Ru(acac)*": "Ru to 3 Ru; O to 1 Ru", "CH3C(O)2CHC(CH3)O*": "O to 1 Ru (×3); C to 1 Ru"}, "at_the_top": {"bonds_to_the_slab_Å": {"Ru1–Ru(s)": [2.3, 2.39, 2.6], "C8–Ru(s)": [2.29], "O21–Ru(s)": [2.02], "O29–Ru(s)": [2.01], "O30–Ru(s)": [2.06, 2.06]}, "own_bonds_Å": {"C2–C6": 1.5, "Ru1–O7": 2.1, "C6–O7": 1.27, "C6–C8": 1.47, "C8–C10": 1.49, "C10–C11": 1.51, "Ru1–O15": 2.3, "C10–O15": 1.25, "C16–C20": 1.51, "C20–O21": 1.32, "C20–C22": 1.37, "C22–C24": 1.47, "C24–C25": 1.51, "C24–O29": 1.34, "C24–O30": 1.76}, "bader_charge_e": -1.48, "bader_charges_e": {"Ru1": 0.49, "C2": 0.0, "C6": 0.77, "O7": -1.08, "C8": -0.2, "C10": 0.84, "C11": 0.0, "O15": -1.09, "C16": 0.01, "C20": 0.64, "O21": -1.08, "C22": -0.03, "C24": 0.81, "C25": 0.04, "O29": -1.07, "O30": -0.85}, "work_function_eV": {"clean": 5.29, "with_it": 4.39}, "d_band_centre_of_the_bonded_atoms_when_clean_eV": -1.46, "largest_move_of_a_slab_atom_Å": 0.2, "wavenumbers_cm-1": "394i 41 43 50 68 72 77 80 91 109 130 139 155 159 166 168 173 194 199 218 219 227 251 261 278 285 363 372 378 415 416 464 467 492 521 535 560 605 626 632 751 833 857 871 907 951 967 973 979 988 1000 1003 1006 1027 1107 1111 1177 1182 1241 1263 1330 1334 1337 1340 1343 1387 1394 1406 1407 1417 1418 1422 1424 1433 1520 1526 2775 2880 2904 2917 2946 2957 2976 2988 3012 3031 3035 3037 3047 3086"}}, "notes": ["Whatever has over nine atoms other than H is in a wider cell than the rest. Each energy is taken against its own cell's clean slab."], "run_times": ["a search for a fragment's poses with the learned potential PET-MAD (129 atoms): 462 s on 16 vCPUs (AMD EPYC).", "a search for a step's saddles with the learned potential PET-MAD (130 atoms): 3,494 s on 16 vCPUs (AMD EPYC).", "rev-vdW-DF2 search for a saddle and its ends in our DFT code, with the learned potential PET-MAD choosing the steps (130 atoms): 3,580 s on 16 vCPUs (AMD EPYC).", "rev-vdW-DF2 relaxation of a slab in our DFT code (100 atoms): 82 s on 16 vCPUs (AMD EPYC).", "rev-vdW-DF2 single point on a slab in our DFT code, with a search for lower electronic states, 3 runs (100 to 130 atoms): 47 to 1,314 s each on 16 vCPUs (AMD EPYC).", "r²SCAN+rVV10 single point on a slab in our DFT code, with a search for lower electronic states, 2 runs (100 to 130 atoms): 266 to 754 s each on 16 vCPUs (AMD EPYC).", "optB88-vdW single point on a slab in our DFT code, with a search for lower electronic states, 2 runs (100 to 130 atoms): 78 to 162 s each on 16 vCPUs (AMD EPYC).", "RPBE single point on a slab in our DFT code, with a search for lower electronic states, 2 runs (100 to 130 atoms): 54 to 119 s each on 16 vCPUs (AMD EPYC).", "searches for saddles and their ends with a learned potential, and not DFT (130 atoms): 28 s on one shared H100.", "rev-vdW-DF2 force constants of an adsorbate by finite differences in our DFT code, 5 runs (130 atoms): 1,632 to 2,161 s each on 16 vCPUs (AMD EPYC)."]}